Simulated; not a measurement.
{"formula": "BaIrO5", "space_group": "P-1", "property": "band gap and magnetic moments under pressure", "method": {"name": "r²SCAN, from cells of slightly less and more volume with the shape and atoms relaxed, at 0 K", "program": "dft", "known_error": "In our tests of r²SCAN on nine mostly stiff crystals without moments, the gap's dE/d ln V was on average 1.0 eV from the measured one and its dE/dP 7 meV per GPa, though a soft crystal's error per GPa can be many times that, and those tests say nothing of a magnet's slopes."}, "notes": ["The slopes leave out spin–orbit coupling, which can change them.", "The remaining notes are on the crystal's structure and ground state.", "r²SCAN can choose the wrong magnetic order, or give one to a crystal that really has none."], "caution": "Some of these results are doubtful; see the notes after them.", "values": {"gap_slope_with_pressure_meV_per_GPa": -12.3, "gap_slope_with_log_volume_eV": 0.76, "least_direct_gap_slope_with_log_volume_eV": 0.4, "log_moment_slope_with_log_volume": 1.6, "hydrostatic_bulk_modulus_GPa": 61.8}, "structure": {"cell": {"a": 4.829, "b": 5.958, "c": 6.913, "alpha": 78.86, "beta": 83.51, "gamma": 89.91}, "sites": [["Ba", "2i", 0.1154, 0.2105, 0.1823], ["Ir", "2i", 0.4539, 0.6832, 0.3132], ["O", "2i", 0.1787, 0.7108, 0.1503], ["O", "2i", 0.2614, 0.8355, 0.4815], ["O", "2i", 0.2837, 0.396, 0.4865], ["O", "2i", 0.343, 0.0675, 0.8244], ["O", "2i", 0.3587, 0.5126, 0.8224]], "relaxed_in": "r²SCAN", "starting_structure": "a calculated one from the Alexandria database"}, "ground_state": {"method": "r²SCAN", "program": "dft", "energy_above_hull_meV_per_atom": 127, "band_gap_eV": 0.15, "band_gap_with_spin_orbit_eV": 0.12, "magnetic_order": "antiferromagnetic"}, "notes_on_the_results": {"notes": ["With 1% less and more volume (steps of 0.01 in ln V), and the shape and atoms relaxed, in the same magnetic order, the pressure changes by +0.64 and −0.60 GPa, which is a bulk modulus of 61.8 GPa. Each 1% of volume changes a by 0.35%, b by 0.44% and c by 0.22%, and the angles too.", "The r²SCAN gap changes by −8 meV when squeezed and by +7 meV when stretched, so dE/d ln V is 0.76 eV and dE/dP is −12.3 meV per GPa.", "The least direct gap changes by −4 meV when squeezed and by +4 meV when stretched, so its dE/d ln V is 0.40 eV and its dE/dP is −6.5 meV per GPa.", "The integral of the spin density's size, which is 0.16 μB per atom, changes by −1.60% when squeezed and by +1.59% when stretched, so d ln m/d ln V is 1.60.", "A slope of under 1 eV in the volume is within the method's error, so even its sign is unsure.", "The remaining notes are on the crystal's structure and ground state.", "In r²SCAN, a gap as narrow as this crystal's is often half the real one, or less."]}, "run_times": {"this_property": ["r²SCAN relaxation in a fixed cell, 11 runs (28 atoms, 5×5×5 k-mesh, spin-polarised): from 42 s (1 step) to 2.6 min (8 steps) on 16 vCPUs (AMD EPYC), summing to 16 min.", "r²SCAN single point with band energies, 3 runs (28 atoms, 5×5×5 k-mesh, bands at 197 k-points, spin-polarised): 64 to 88 s each on 16 vCPUs (AMD EPYC), summing to 3.8 min.", "Together these used 5.4 vCPU-hours."]}}